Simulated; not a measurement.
{"formula": "Ni4Pt", "space_group": "I4/m", "property": "magnetic moments under pressure", "method": {"name": "r²SCAN, from cells of slightly less and more volume with the shape and atoms relaxed, at 0 K", "program": "dft", "known_error": "In our tests of r²SCAN on three strongly magnetic metals, the net moment's fall with pressure was within 12% of the measured one in two of them, but three times too small in YFe₂, and in 29 crystals whose d ln m/d ln V was 1 or more, another meta-GGA found no magnetic order in half, and typically differed by a factor of two in the rest."}, "notes": ["The values leave out spin–orbit coupling.", "The remaining notes are on the crystal's structure and ground state.", "r²SCAN can give a metal moments that are too large, or that the real one lacks, and can choose the wrong order."], "values": {"log_moment_slope_with_log_volume": 0.76, "hydrostatic_bulk_modulus_GPa": 224}, "structure": {"cell": {"a": 5.677, "c": 3.602}, "sites": [["Ni", "8h", 0.1949, 0.404, 0], ["Pt", "2a", 0, 0, 0]], "relaxed_in": "r²SCAN", "starting_structure": "a calculated one from the Alexandria database"}, "ground_state": {"method": "r²SCAN", "program": "dft", "energy_above_hull_meV_per_atom": 5, "magnetic_order": "ferromagnetic"}, "notes_on_the_results": {"notes": ["With 2% less and more volume (steps of 0.02 in ln V), and the shape and atoms relaxed, in the same magnetic order, the pressure changes by +4.69 and −4.26 GPa, which is a bulk modulus of 224 GPa. Each 1% of volume changes a by 0.33% and c by 0.33%.", "The integral of the spin density's size, which is 0.85 μB per atom, changes by −1.60% when squeezed and by +1.46% when stretched, so d ln m/d ln V is 0.76. The net moment changes by −0.046 and +0.040 μB per formula unit."]}, "run_times": {"this_property": ["r²SCAN relaxation in a fixed cell, 7 runs (5 atoms, 1,440 k-points, spin-polarised): from 11 s (1 step) to 22 s (2 steps) on 16 vCPUs (AMD EPYC), summing to 1.8 min."]}}